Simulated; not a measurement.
{"formula": "TiFeZn", "space_group": "I4mm", "property": "magnetic ordering temperature, exchange couplings and magnons", "method": {"name": "r²SCAN linear response, with a classical Monte Carlo", "program": "The DFT code and UppASD 6.0.2"}, "notes": ["The spins are turned slightly, with all the electrons free to relax, and the energy is mapped on E = −Σ J e·e over pairs of unit vectors, so a positive J favours parallel spins.", "The response is on a k-mesh of 2,048 points, with 42 empty bands and a smearing of 0.1 eV.", "The Curie–Weiss temperature is much rougher than an ordering temperature, and can have the wrong sign where couplings compete.", "A coupling's neighbours are the number of such pairs that an atom of its first site has, on average.", "The remaining notes are on the crystal's structure and ground state.", "r²SCAN puts the magnetic metals Cr, Fe and Co too low in energy beside many of their compounds, so one that has been made can seem unstable, most of all where that element is among its competing phases.", "r²SCAN can give a metal moments that are too large, or that the real one lacks, and can choose the wrong order."], "caution": "Some of these results are doubtful; see the notes after them.", "structure": {"cell": {"a": 3.133, "c": 8.512}, "sites": [["Ti", "2a", 0, 0, 0], ["Fe", "2a", 0, 0, 0.3505], ["Zn", "2a", 0, 0, 0.6851]], "relaxed_in": "r²SCAN", "starting_structure": "a calculated one from the Alexandria database"}, "values": {"curie_temperature_K": 935, "mean_field_temperature_K": 1250, "curie_weiss_temperature_K": 1250, "model_keeps_the_order": true, "magnon_bandwidth_meV": 434, "mean_spins_within_spheres_μB": {"Fe": 2.33}, "chief_couplings": [{"pair": "Fe–Fe", "distance_Å": 3.13, "neighbours": 4, "J_meV": 57.2}, {"pair": "Fe–Fe", "distance_Å": 4.43, "neighbours": 4, "J_meV": 9.8}, {"pair": "Fe–Fe", "distance_Å": 4.8, "neighbours": 8, "J_meV": 3.5}, {"pair": "Fe–Fe", "distance_Å": 6.27, "neighbours": 4, "J_meV": 2.5}, {"pair": "Fe–Fe", "distance_Å": 6.53, "neighbours": 16, "J_meV": 0.46}]}, "ground_state": {"method": "r²SCAN", "program": "dft", "energy_above_hull_meV_per_atom": 125, "magnetic_order": "ferrimagnetic"}, "notes_on_the_results": {"notes": ["In this calculation it is a metal. The moment on Ti (0.83 μB) counts as induced, and not as a spin.", "All of one atom's couplings add up to: Fe +323 meV. The model fades them out between 7 and 14 Å, and each sum is of the faded ones, though the chief couplings are given whole.", "In the model this order is stable against every small turn, so no spiral, canting or other order lies lower.", "The magnons are from linear spin-wave theory without anisotropy, and the stiffness D of ħω = Dq² is 1340 meV Å², the geometric mean of three principal values that run from 610 to 2000. That is an exchange stiffness A of 13 pJ/m. The stiffness is for the crystal's own net moment, which is 0.45 times the sum of the model's spins. With the two so far apart, neither stiffness is given as a value. The higher magnons would be broadened by the electrons' spin flips."]}, "run_times": {"this_property": ["r²SCAN single point (3 atoms, 400 k-points, spin-polarised, light settings): 9 s on 4 vCPUs (Intel Xeon).", "r²SCAN single point with exchange couplings (3 atoms, 2,048 k-points, spin-polarised): 13 min on 4 vCPUs (Intel Xeon).", "UppASD, classical Heisenberg Monte Carlo temperature scan with the model's ground state and spin waves (1 spin and 131 couplings per cell, supercells of some thousands of spins): 29 s on 16 vCPUs (AMD EPYC).", "Together these used 61 vCPU-minutes."]}}